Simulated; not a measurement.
{"fragment": "cyclo[C(CHCH2)CHCHCHCH]", "formula": "C7H7", "face": "δ-Ni₂Si(100)", "about": "Part of a network of reactions for the thermal atomic layer deposition of Ni2Si on itself. The slab was cut from the crystal at rev-vdW-DF2's lattice (a = 5.016, b = 3.715, c = 7.040 Å), and is 6.9 Å thick, with its lowest 44% of atoms held and Ni outermost. In rev-vdW-DF2 it had the lowest surface energy, by only 1 to 3%, of 57 endings of 9 low-index faces that aren't polar, each in its smallest cell, at chemical potentials midway between those of the film's equilibria with its two neighbouring solids. In rev-vdW-DF2's tests of this slab with Cl, CO and an adatom, a finer k-mesh than the energies' moved an energy of adsorption by up to 0.007 eV (0.5%), a wider cell (where the site was the same) by 0.009 eV (0.7%), and more held layers by 0.07 eV (5.0%), where the percentages are of those energies' mean size. The film is taken to be this form of the crystal, though it may grow in another, or be amorphous.", "method": "Plane-wave PAW DFT. rev-vdW-DF2 made the structures and vibrations, from starts that learned potentials proposed, and r²SCAN+rVV10, optB88-vdW and RPBE are single points on those structures. optB88-vdW is close kin to rev-vdW-DF2, so their agreement shows little, and RPBE has no dispersion, so it binds large fragments too weakly. A star marks what is adsorbed. Each fragment is alone in its cell on a clean face, where a film that grows is crowded and rough. Energies are electronic, with no zero-point energy unless they say so. The slab is Ni48Si24, with its lowest 32 atoms held, in a cell of 1.05 nm² by 22.5 Å, with a dipole correction. Its k-mesh is 2×2 shifted for structures and 3×3 for energies, which are extrapolated from a Gaussian smearing of 0.2 eV. Each energy had a search for lower electronic states. rev-vdW-DF2's also tested for a magnet, and the other methods have spin only where it found one. Free molecules and solids were relaxed in rev-vdW-DF2 too, in cells and meshes of their own, and each method has one cutoff for them and the slab. Atoms count as bonded within 1.22 times the sum of their covalent radii plus 0.1 Å, and hollows of different stacking aren't told apart. Wavenumbers are with the slab held still, so by the reduced mass the stretch of a bond to one of its atoms is too low, by up to about half where that atom is much the lighter.", "search": "The learned potential PET-MAD relaxed 112 starts, which were made by docking it at random sites. It then tried 96 changes to the lowest. Another learned potential relaxed 144 more starts. DFT relaxed 5 of the proposed structures.", "known_errors": ["Against 9 binding energies of H, O and small molecules on Ru, Rh and Ir, derived from measurements, the mean absolute error was 0.33 eV (29% of the mean size) in rev-vdW-DF2, 0.49 (43%) in r²SCAN+rVV10, 0.33 (29%) in optB88-vdW and 0.29 (25%) in RPBE. In rev-vdW-DF2, all of them were too strong. RPBE's error is mostly that of NH₃ and two alkanes, which it binds too weakly or not at all. In rev-vdW-DF2, 7 differences between them of over 0.2 eV (0.61 on average) were 25% off, and 100% had the right sign. So rev-vdW-DF2 missed our pass mark (0.2 eV and 25%, with differences under 50% off and 85% right in sign). Trends between faces are barely tested. No measured case had a halogen, a precursor or a large ligand, or was on Mo or a compound.", "A random 75 early fragments were searched again, about three times as hard and from another seed. In rev-vdW-DF2 that found a state over 0.1 eV lower (3% of a mean formation energy) in 6 of them, by at most 0.8 eV. The larger ones among them had had about 50 to 65 starts on PET-MAD, where later ones have 112."], "first_starts_that_became_something_else_on_PET-MAD": {"cyclo[C(CHCH2)CCHCHCH]* + H*": 1, "[CH2][CH]1[C]2[CH][CH][CH][CH]21*": 1, "[CH2][CH][C]1[CH][CH]2[CH][CH]12*": 1, "cyclo[C(CHCH2)CHCCHCH]* + H*": 1}, "formation_energy_eV": {"reaction": "7 CH4(g) → cyclo[C(CHCH2)CHCHCHCH]* + 10.5 H2(g)", "rev-vdW-DF2": 6.02, "r²SCAN+rVV10": 6.85, "optB88-vdW": 6.05, "RPBE": 8.31, "range": "2.29 eV, 34% of their mean size (0.83 eV without RPBE)", "signs": "agree"}, "in_rev-vdW-DF2": {"bonded": "C to 1 Ni (×5)", "bonds_to_the_slab_Å": {"C1–Ni(s)": [2.04], "C4–Ni(s)": [2.12], "C7–Ni(s)": [2.11], "C9–Ni(s)": [2.09], "C11–Ni(s)": [2.1]}, "own_bonds_Å": {"C1–C4": 1.41, "C4–C6": 1.44, "C6–C7": 1.45, "C7–C9": 1.42, "C9–C11": 1.47, "C6–C13": 1.43, "C11–C13": 1.43}, "bader_charge_e": -0.35, "bader_charges_e": {"C1": -0.13, "C4": -0.08, "C6": -0.02, "C7": -0.12, "C9": -0.12, "C11": -0.12, "C13": -0.08}, "work_function_eV": {"clean": 4.95, "with_it": 4.38}, "d_band_centre_of_the_bonded_atoms_when_clean_eV": -1.43, "largest_move_of_a_slab_atom_Å": 0.49, "wavenumbers_cm-1": "53 81 98 166 226 291 301 347 428 468 565 618 620 714 732 742 784 791 821 873 876 891 963 998 1020 1034 1170 1196 1232 1281 1302 1363 1383 1429 1477 3034 3042 3092 3108 3116 3118 3122", "poses_and_their_eV_above_it_on_the_structures_mesh": [["C to 1 Ni (×5)", 0.0], ["C to 1 Ni (×7)", 0.11], ["C to 1 Ni (×6)", 0.14], ["C to 1 Ni (×5)", 0.14], ["C to 1 Ni (×4)", 0.3]], "structure_Å": "C1 0.00 0.00 2.05; H2 0.68 -0.80 2.34; H3 -1.06 -0.20 2.24; C4 0.47 1.33 2.02; H5 1.54 1.51 2.16; C6 -0.37 2.49 2.02; C7 -1.82 2.50 2.06; H8 -2.44 1.66 2.38; C9 -2.26 3.85 1.98; H10 -3.24 4.22 2.28; C11 -1.07 4.70 1.85; H12 -1.07 5.76 2.10; C13 0.07 3.84 1.90; H14 1.11 4.17 1.93; Ni(s) 0.33 0.46 0.09; Ni(s) -2.42 2.97 0.09; Ni(s) -0.62 4.79 -0.20"}, "run_times": ["a search for a fragment's poses with the learned potential PET-MAD (86 atoms): 788 s on 16 vCPUs (Intel Xeon).", "relaxations with a learned potential, and not DFT (86 atoms): 20 s on one shared H100.", "rev-vdW-DF2 relaxation of a slab, 6 runs (72 to 86 atoms): 23 to 185 s each on 16 vCPUs (AMD EPYC, Intel Xeon).", "rev-vdW-DF2 single point on a slab, with a search for lower electronic states, 3 runs (72 to 86 atoms): 21 to 699 s each on 16 vCPUs (AMD EPYC, Intel Xeon).", "r²SCAN+rVV10 single point on a slab, with a search for lower electronic states, 2 runs (72 to 86 atoms): 89 to 141 s each on 16 vCPUs (AMD EPYC).", "optB88-vdW single point on a slab, with a search for lower electronic states, 2 runs (72 to 86 atoms): 32 to 49 s each on 16 vCPUs (AMD EPYC).", "RPBE single point on a slab, with a search for lower electronic states, 2 runs (72 to 86 atoms): 26 to 38 s each on 16 vCPUs (AMD EPYC).", "rev-vdW-DF2 force constants of an adsorbate by finite differences in the DFT code, 3 runs (86 atoms): 294 to 1,233 s each on 16 vCPUs (AMD EPYC, Intel Xeon)."]}